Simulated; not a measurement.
{"step": "SiCl3F* → SiCl3* + F*", "face": "PtSi(011)", "about": "Part of a network of reactions for the thermal atomic layer deposition of PtSi on itself. The slab was cut from the crystal at rev-vdW-DF2's lattice (a = 5.657, b = 3.626, c = 5.967 Å), and is 8.2 Å thick, with its lowest 50% of atoms held and Si outermost. In rev-vdW-DF2 it had the lowest surface energy of 37 endings of 9 low-index faces that aren't polar, each in its smallest cell, at chemical potentials midway between those of the film's equilibria with its two neighbouring solids. In rev-vdW-DF2's tests of this slab with Cl, CO and an adatom, a finer k-mesh than the energies' moved an energy of adsorption by up to 0.02 eV (1.4%), and more held layers by 0.11 eV (9.7%), where the percentages are of those energies' mean size.", "method": "Plane-wave PAW DFT in our DFT code. rev-vdW-DF2 made the structures and vibrations, from starts that learned potentials proposed, and r²SCAN+rVV10, optB88-vdW and RPBE are single points on those structures. optB88-vdW is close kin to rev-vdW-DF2, so their agreement shows little, and RPBE has no dispersion, so it binds large fragments too weakly. A star marks what is adsorbed. Each fragment is alone in its cell on a clean face, where a film that grows is crowded and rough. Energies are electronic, with no zero-point energy unless they say so. The slab is Pt48Si48, with its lowest 48 atoms held, in a cell of 1.58 nm² by 27.5 Å, with a dipole correction. Its k-mesh is 2×2 shifted for structures and 2×2 shifted for energies, which are extrapolated from a Gaussian smearing of 0.2 eV. Each energy had a search for lower electronic states. rev-vdW-DF2's also tested for a magnet, and the other methods have spin only where it found one. Wavenumbers are with the slab held still, so by the reduced mass the stretch of a bond to one of its atoms is too low, by up to about half where that atom is much the lighter. Reactants and products are each at their lowest found, and apart, from runs that aren't among those timed here. For a metal complex that any cycle doses, a whole silane, H2, O2, O3 and N2O, that is only among the forms in which it lands from the gas. Free molecules and solids were relaxed in rev-vdW-DF2 too, in cells and meshes of their own, and each method has one cutoff for them and the slab. Atoms count as bonded within 1.22 times the sum of their covalent radii plus 0.1 Å, and hollows of different stacking aren't told apart.", "search": "The learned potential PET-MAD began 18 scans and 40 guesses with the bonds half made, and refined the lowest, which it also tried at 24 other places. Another learned potential climbed from 32 copies of the lowest tops. DFT tried 3 of the lowest paths, and a lower one may exist. Moves between sites and conformers are taken to be faster than the step. One calculator jumped between all these structures, which is the likely cause of any warning on its trajectory's energy.", "known_errors": ["Against 15 barriers of small molecules on Ru, Rh, Ir and NiAl, derived from measurements (three are those of functionals that match molecular beams, one of them RPBE), the mean absolute error was 0.41 eV (46% of the mean size) in rev-vdW-DF2, 0.50 (55%) in r²SCAN+rVV10, 0.35 (39%) in optB88-vdW and 0.16 (18%) in RPBE. On average rev-vdW-DF2 put the 7 from the gas 0.56 eV (77%) too low, the 5 splittings on the surface 0.29 eV (31%) too low and the 3 recombinations 0.28 eV (22%) too high. In rev-vdW-DF2, 29 differences between them of over 0.2 eV (0.87 on average) were 58% off, and 86% had the right sign. So rev-vdW-DF2 missed our pass mark (0.2 eV and 25%, with differences under 50% off and 85% right in sign). RPBE met it. Trends between faces are barely tested. No measured case had a halogen, a precursor or a large ligand, or was on Mo or a silicide.", "A random 162 steps were searched again on PET-MAD alone, about three times as hard and from another seed. In rev-vdW-DF2 its top was over 0.1 eV lower (about 14% of a typical barrier) in 24, and that much higher in 11. Only 10 of the lower ones were converged saddles that lead to the products, and those were at most 0.5 eV lower.", "As a test of the program alone, VASP made r²SCAN+rVV10 single points on the same structures for 1099 steps of smaller fragments without spin. Its barriers differed from our DFT code's by a mean 0.004 eV (0.6% of their mean size), and by at most 0.03."], "outcome": "The top is a saddle that was converged on DFT's forces, with a negative curvature along its mode. DFT relaxations from its two sides gave the structures before and after it. Those could stop at 0.05 eV/Å, so either may be a shelf and no true minimum.", "top_above_the_reactants_eV": {"rev-vdW-DF2": 0.94, "r²SCAN+rVV10": 0.99, "optB88-vdW": 0.99, "RPBE": 1.1, "range": "0.16 eV, 16% of their mean size (0.05 eV without RPBE)"}, "top_above_the_free_molecule_eV": {"rev-vdW-DF2": 0.57, "r²SCAN+rVV10": 0.57, "optB88-vdW": 0.49, "RPBE": 1.34, "range": "0.85 eV, 114% of their mean size (0.08 eV without RPBE)", "signs": "agree"}, "reaction_energy_eV": {"rev-vdW-DF2": -1.28, "r²SCAN+rVV10": -1.5, "optB88-vdW": -1.24, "RPBE": -1.21, "range": "0.29 eV, 22% of their mean size (0.26 eV without RPBE)", "signs": "agree"}, "rates": {"about": "By transition-state theory, at kT/h over the highest in free energy of the top and the two sides, with no tunnelling, diffusion or count of equivalent paths. Where two fragments meet, a constant is per site, and is to be multiplied by both coverages. The adsorbate's atoms vibrate harmonically on a rigid slab, with imaginary modes and those under 50 cm⁻¹ raised to that, which understates the entropy of what is loosely bound.", "°C": [200, 300, 400], "forward": {"rev-vdW-DF2_zero_point_change_to_the_top_eV": -0.05, "rev-vdW-DF2_prefactor_over_the_top_at_300_°C_per_s": "1.5e+12", "log10_rate_constant_per_s": {"rev-vdW-DF2": [2.6, 4.3, 5.5], "r²SCAN+rVV10": [2.1, 3.9, 5.2], "optB88-vdW": [2.2, 4.0, 5.2], "RPBE": [0.9, 2.9, 4.3], "range": [1.7, 1.4, 1.2], "range_without_RPBE": [0.5, 0.4, 0.3]}}, "backward": {"rev-vdW-DF2_zero_point_change_to_the_top_eV": -0.03, "rev-vdW-DF2_prefactor_over_the_top_at_300_°C_per_s": "4.9e+12", "log10_rate_constant_per_s": {"rev-vdW-DF2": [-10.7, -6.6, -3.7], "r²SCAN+rVV10": [-13.5, -8.9, -5.7], "optB88-vdW": [-10.7, -6.6, -3.7], "RPBE": [-11.6, -7.4, -4.4], "range": [2.8, 2.3, 2.0], "range_without_RPBE": [2.8, 2.3, 2.0]}}, "from_the_gas": {"about": "Of an ideal gas that is trapped at every collision, and then either leaves or takes this step, on 15 sites a nm².", "collisions_per_site_and_s_at_10_Pa": [6500.0, 5900.0, 5500.0], "log10_chance_per_collision": {"rev-vdW-DF2": [-10.1, -8.8, -8.0], "r²SCAN+rVV10": [-10.0, -8.8, -8.0], "optB88-vdW": [-9.3, -8.2, -7.4], "RPBE": [-18.3, -15.6, -13.7], "range": [9.0, 7.4, 6.3], "range_without_RPBE": [0.8, 0.6, 0.6]}}}, "in_rev-vdW-DF2": {"apart": {"SiCl3F*": "no bond to the slab", "SiCl3*": "Si to 1 Si", "F*": "F to 1 Si"}, "along_the_path": {"before": {"eV_against_the_top_on_the_structures_mesh": -0.85, "parting_F1–Si2_Å": 1.59, "bonded": "no bond to the slab"}, "top": {"eV_against_the_top_on_the_structures_mesh": 0.0, "parting_F1–Si2_Å": 1.79, "bonded": "F to 1 Si; Si to 1 Si"}, "after": {"eV_against_the_top_on_the_structures_mesh": -2.2, "parting_F1–Si2_Å": 3.96, "bonded": "F to 1 Si; Si to 1 Si"}}, "at_the_top": {"bonds_to_the_slab_Å": {"F1–Si(s)": [2.1], "Si2–Si(s)": [2.5]}, "own_bonds_Å": {"F1–Si2": 1.79, "Si2–Cl3": 2.12, "Si2–Cl4": 2.11, "Si2–Cl5": 2.11}, "bader_charge_e": -0.5, "bader_charges_e": {"F1": -0.88, "Si2": 2.5, "Cl3": -0.72, "Cl4": -0.71, "Cl5": -0.71}, "work_function_eV": {"clean": 5.07, "with_it": 5.72}, "largest_move_of_a_slab_atom_Å": 0.14, "wavenumbers_cm-1": "128i 18 21 49 69 83 134 164 195 220 289 329 444 474 502", "structure_Å": "F1 0.00 0.00 1.76; Si2 0.33 1.65 2.38; Cl3 -1.14 3.17 2.38; Cl4 2.35 2.09 2.81; Cl5 -0.16 0.91 4.29; Si(s) -0.25 -0.94 -0.09; Si(s) 0.88 2.25 0.02"}}, "notes": ["SiCl3F* is taken as it lands from the gas, with no full bond from its Si to the slab. A form with one may be much lower, and may be the one in which it lands on another face.", "In RPBE the reactant lies above the free molecule at this structure, so that method's rates here mean little."], "run_times": ["a search for a fragment's poses with the learned potential PET-MAD (101 atoms): 784 s on 16 vCPUs (Intel Xeon).", "a search for a step's saddles with the learned potential PET-MAD (101 atoms): 5,035 s on 16 vCPUs (Intel Xeon).", "rev-vdW-DF2 search for a saddle and its ends in our DFT code, with the learned potential PET-MAD choosing the steps, 2 runs (101 atoms): 816 to 4,036 s each on 16 vCPUs (AMD EPYC, Intel Xeon).", "rev-vdW-DF2 relaxation of a slab in our DFT code (96 atoms): 43 s on 16 vCPUs (AMD EPYC).", "rev-vdW-DF2 single point on a slab in our DFT code, with a search for lower electronic states, 3 runs (96 to 101 atoms): 36 to 575 s each on 16 vCPUs (AMD EPYC, Intel Xeon).", "r²SCAN+rVV10 single point on a slab in our DFT code, with a search for lower electronic states, 2 runs (96 to 101 atoms): 139 to 621 s each on 16 vCPUs (AMD EPYC, Intel Xeon).", "optB88-vdW single point on a slab in our DFT code, with a search for lower electronic states, 2 runs (96 to 101 atoms): 39 to 103 s each on 16 vCPUs (AMD EPYC, Intel Xeon).", "RPBE single point on a slab in our DFT code, with a search for lower electronic states, 2 runs (96 to 101 atoms): 25 to 35 s each on 16 vCPUs (AMD EPYC).", "searches for saddles and their ends with a learned potential, and not DFT (101 atoms): 29 s on one shared H100.", "rev-vdW-DF2 force constants of an adsorbate by finite differences in our DFT code (101 atoms): 1,003 s on 16 vCPUs (Intel Xeon)."]}